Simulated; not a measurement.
{"formula": "C11H7N5", "space_group": "Cc", "property": "spin–orbit splittings at the band edges", "method": {"name": "r²SCAN with spin–orbit coupling", "program": "dft", "known_error": "In our tests on 11 semiconductors with no atom heavier than tellurium, r²SCAN's split-off energies were typically 5% under the measured ones (in Carrier and Wei, arXiv:cond-mat/0403409), while its gaps are usually too narrow, and its spin splittings have had only one test against measurement (Sakano et al., arXiv:1205.3005)."}, "notes": ["The bands, and so the gap, were made self-consistent with spin–orbit coupling, with no atom moved.", "Coordinates of k are in the reciprocal axes of the conventional cell.", "The remaining notes are on the crystal's structure and ground state.", "In a crystal of molecules, the gap in r²SCAN+rVV10 was typically 35 to 45% narrower than by G₀W₀ in our tests."], "structure": {"cell": {"a": 10.009, "b": 14.553, "c": 7.102, "beta": 117.43}, "sites": [["C", "4a", 0, 0.0064, 0], ["C", "4a", 0.0119, 0.1629, 0.495], ["C", "4a", 0.0575, 0.094, 0.0058], ["C", "4a", 0.058, 0.3596, 0.9678], ["C", "4a", 0.0805, 0.0742, 0.5074], ["C", "4a", 0.0944, 0.2483, 0.499], ["C", "4a", 0.165, 0.4235, 0.9749], ["C", "4a", 0.2002, 0.1016, 0.0224], ["C", "4a", 0.2259, 0.0635, 0.5269], ["C", "4a", 0.2848, 0.023, 0.0347], ["C", "4a", 0.3042, 0.4062, 0.9808], ["H", "4a", 0.0229, 0.3081, 0.4741], ["H", "4a", 0.1327, 0.2473, 0.3777], ["H", "4a", 0.1955, 0.2554, 0.6517], ["H", "4a", 0.2474, 0.1693, 0.0273], ["H", "4a", 0.2914, 0.1237, 0.5338], ["H", "4a", 0.3966, 0.03, 0.0475], ["H", "4a", 0.4909, 0.346, 0.4967], ["N", "4a", 0.1463, 0.484, 0.4797], ["N", "4a", 0.2632, 0.4417, 0.4876], ["N", "4a", 0.3598, 0.4924, 0.9878], ["N", "4a", 0.3769, 0.3285, 0.9818], ["N", "4a", 0.4692, 0.1932, 0.461]], "relaxed_in": "r²SCAN+rVV10", "starting_structure": "a measured one from the Crystallography Open Database"}, "values": {"r²SCAN_gap_without_the_coupling_eV": 3.05, "r²SCAN_gap_with_the_coupling_eV": 3.05, "valence_top_at": "near k = (0.5, 0.17, 0)", "conduction_bottom_at": "Γ", "valence_spin_splitting_meV": 0, "valence_spin_splitting_coefficient_α_eV_Å": "under 0.05", "conduction_spin_splitting_meV": 0, "conduction_spin_splitting_coefficient_α_eV_Å": "under 0.05"}, "ground_state": {"method": "r²SCAN+rVV10", "program": "dft", "energy_above_hull_meV_per_atom": 277, "magnetic_order": "none"}, "notes_on_the_results": {"notes": ["Without the coupling, neither edge is a threefold level that lies clear of the other bands, so no split-off energy is given.", "Spins at the valence edge: the band's two branches lie within 1 meV of each other. Near the zone-boundary point k = (0.5, 0.5, 0) they have no splitting that is linear in k, or one with a coefficient under 0.05 eV Å.", "Spins at the conduction edge: the band's two branches lie within 1 meV of each other. Near Γ they have no splitting that is linear in k, or one with a coefficient under 0.05 eV Å.", "The remaining notes are on the crystal's structure and ground state.", "Its volume ends 5% smaller than in the measured structure from which it began. The calculation leaves out thermal and zero-point expansion."]}, "run_times": {"this_property": ["r²SCAN single point, 2 runs (46 atoms): 11 s (24 k-points) and 17 s (90 k-points) on 16 vCPUs (AMD EPYC).", "r²SCAN single point with band energies, 3 runs (46 atoms, 24 k-points): from 9 s (bands at 10 k-points) to 24 s (bands at 67 k-points) on 16 vCPUs (AMD EPYC), summing to 45 s.", "r²SCAN+SOC single point with band energies (46 atoms, 24 k-points, with a search for the band edges over many further k-points): 79 s on 16 vCPUs (AMD EPYC).", "Together these used 41 vCPU-minutes."]}}